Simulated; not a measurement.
{"formula": "Hf5Sb", "space_group": "C2/m", "property": "electric field gradients and quadrupole couplings", "method": {"name": "r²SCAN", "program": "dft", "known_error": "In our tests on 74 crystals, 83 quadrupole couplings of various elements lay typically 10% from the measured ones, and within 25% four times in five, though small ones can be far off."}, "notes": ["The gradients are for atoms at rest. Vzz is the tensor's principal value of largest size. A coupling is the size of eQVzz/h, for the isotope's tabulated quadrupole moment Q (Stone, IAEA, INDC(NDS)-0833, 2021). A site's number counts its element's sites in the structure's order.", "Spin–orbit coupling is left out, which can move the gradients at and beside Hf and Sb. In our tests it moved some heavy elements' by next to nothing, and Bi's in Bi₂Se₃ by over half."], "caution": "Some of these results are doubtful; see the notes after them.", "values": {"sites": {"Hf1": {"Vzz_1e21_V_per_m2": 35.3, "asymmetry": 0.32, "isotope": "177Hf", "quadrupole_coupling_size_MHz": 2879, "highest_NQR_line_MHz": 611}, "Hf2": {"Vzz_1e21_V_per_m2": -16.9, "asymmetry": 0.8, "isotope": "177Hf", "quadrupole_coupling_size_MHz": 1378, "highest_NQR_line_MHz": 275}, "Hf3": {"Vzz_1e21_V_per_m2": -19.6, "asymmetry": 0.45, "isotope": "177Hf", "quadrupole_coupling_size_MHz": 1593, "highest_NQR_line_MHz": 334}, "Sb": {"Vzz_1e21_V_per_m2": -5.08, "asymmetry": 0.05, "Vzz_axis": "along b", "isotope": "121Sb", "quadrupole_coupling_size_MHz": 66.7, "highest_NQR_line_MHz": 20.0}}}, "structure": {"cell": {"a": 10.386, "b": 4.075, "c": 6.546, "beta": 108.1}, "sites": [["Hf", "2a", 0, 0, 0], ["Hf", "4i", 0.3311, 0, 0.1603], ["Hf", "4i", 0.3311, 0, 0.668], ["Sb", "2c", 0, 0, 0.5]], "relaxed_in": "r²SCAN", "starting_structure": "a calculated one from the Alexandria database"}, "ground_state": {"method": "r²SCAN", "program": "dft", "energy_above_hull_meV_per_atom": 75, "magnetic_order": "none"}, "notes_on_the_results": {"notes": ["By Löwdin's projections, Sb's p orbital along the axis of Vzz holds 1.25 electrons, and the two across it 1.21 each on average. These counts move charge from anions to cations, so they compare only between sites with like neighbours, and to about 0.03 electron. In our tests an imbalance of under 0.2 electron followed the gradient poorly.", "At Hf1, Hf2 and Hf3, a coarser mesh of k-points may change the gradient by up to a quarter, or by 0.04 × 10²¹ V/m² where it is small."]}, "run_times": {"this_property": ["r²SCAN single point with electric field gradients, 2 runs (6 atoms): 25 s (1,536 k-points) and 55 s (3,240 k-points) on 16 vCPUs (AMD EPYC).", "r²SCAN single point (6 atoms, 672 k-points): 38 s on 4 vCPUs (AMD EPYC).", "Together these used 24 vCPU-minutes."]}}